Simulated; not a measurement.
{"formula": "MgCN2", "space_group": "R-3m", "property": "surface energy and band edges", "of": {"face": "(0 1 -1 2)", "termination": "N, with MgC at 0.45 Å beneath it as cut"}, "method": {"name": "r²SCAN on a slab, with HSE06 for the band edges that are marked so", "program": "dft", "known_error": "In our tests on ten faces, ionisation energies were on average 0.4 eV off in HSE06 and 0.8 in r²SCAN, and up to 1.1 and 1.7 too low (MgO), and seven faces' affinities 0.3 and 0.4 eV off on average, and up to 0.9 and 1.2; the surface energy is untested."}, "notes": ["The cut breaks 12.1 Mg–N (2.20 Å) bonds per nm², for the two new faces together.", "The slab is bare and stoichiometric. A learned potential (PET-OMat) chose its cut and starting positions, from which r²SCAN relaxed it, with its middle held. A reconstruction may have been missed.", "The remaining notes are on the crystal's structure and ground state.", "The gap in r²SCAN is typically 20 to 30% too narrow, by our tests."], "caution": "The crystal's structure or ground state is in some doubt; see the notes after the results.", "structure": {"cell": {"a": 3.264, "c": 14.125}, "sites": [["Mg", "3a", 0, 0, 0], ["C", "3b", 0, 0, 0.5], ["N", "6c", 0, 0, 0.4134]], "relaxed_in": "r²SCAN", "starting_structure": "a calculated one from the Materials Project", "slab": {"atoms": 32, "thickness_A": 21.0, "surface_cell": {"a": 3.26, "b": 5.07, "gamma": 90.0}}}, "values": {"surface_energy_J_per_m2": 0.55, "ionisation_energy_eV": 5.63, "electron_affinity_eV": 1.34, "ionisation_energy_hse06_eV": 6.15, "electron_affinity_hse06_eV": 1.06, "gap_at_face_eV": 4.29, "tensile_surface_stress_averaged_over_directions_N_per_m": 0.0, "outer_atoms_move_out_from_slab_middle_A": {"N": -0.12}}, "ground_state": {"method": "r²SCAN", "program": "dft", "energy_above_hull_meV_per_atom": 0, "magnetic_order": "none"}, "notes_on_the_results": {"notes": ["The remaining notes are on the crystal's structure and ground state.", "Learned potentials relaxed some other structures of this formula and put them higher, and DFT didn't calculate them, so one may still be lower."]}, "run_times": {"this_property": ["The learned potential PET-OMat, screening and relaxations of candidate slabs, 3 runs (at most 128 atoms): from 45 s (1 face) to 5.2 min (13 faces) on 16 vCPUs (AMD EPYC), summing to 6.9 min.", "r²SCAN relaxation in a fixed cell, 6 runs (cell with vacuum): from 12 s (28 atoms, 15 k-points, 4 steps) to 52 s (28 atoms, 12 k-points, 5 steps) on 16 vCPUs, summing to 2.8 min.", "r²SCAN single point, 10 runs: from 7 s (24 atoms, 12 k-points, cell with vacuum) to 53 s (28 atoms, 28 k-points, cell with vacuum) on 4 vCPUs, summing to 3.8 min.", "r²SCAN single point, 2 runs (cell with vacuum): 13 s (40 atoms, 28 k-points) and 39 s (44 atoms, 16 k-points) on 16 vCPUs.", "r²SCAN single point with band energies, 3 runs (cell with vacuum): from 10 s (32 atoms, 28 k-points, bands at 37 k-points) to 45 s (40 atoms, 28 k-points, bands at 28 k-points) on 16 vCPUs, summing to 88 s.", "r²SCAN single point with band energies, 2 runs (4 atoms, bands at 1 k-point): 2 s (108 k-points) and 2 s (196 k-points) on 4 vCPUs (AMD EPYC).", "HSE06 single point with band energies (4 atoms, 108 k-points, bands at 3 k-points): 4 s on 16 vCPUs (AMD EPYC).", "HSE06 single point, 3 runs (cell with vacuum): from 57 s (24 atoms, 12 k-points) to 2.0 min (28 atoms, 9 k-points) on 16 vCPUs, summing to 4.2 min.", "Together these used 4.6 vCPU-hours.", "These runs were for 3 cuts of its faces together."]}}